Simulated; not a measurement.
{"formula": "Sc6AsS4", "space_group": "Cmcm", "property": "surface energy and work function", "of": {"face": "(0 0 1)", "termination": "half a plane of Sc, with S at 0.73 Å and Sc at 1.70 Å beneath it as cut"}, "method": {"name": "r²SCAN on a slab", "program": "dft", "known_error": "In our r²SCAN tests, work functions were 0.2 eV too low on average and up to 0.7 (37 faces of 16 crystals), and five elements' mean surface energies within 21% of measurement; compounds' are untested."}, "notes": ["The surface stress is rough: in our test on one face of a metal, it went from 0.8 to 1.9 N/m with the mesh and the thickness.", "The cut leaves half of one plane on each side, and a face that ends in a whole plane can have very different values.", "The cut breaks 22.6 Sc–S (2.54 to 2.65 Å) and 18.1 Sc–Sc (3.60 to 3.69 Å) bonds per nm², for the two new faces together.", "The slab is bare and stoichiometric. A learned potential (PET-OMat) chose its cut and starting positions, from which r²SCAN relaxed it. A reconstruction may have been missed, and no other thickness was tried."], "structure": {"cell": {"a": 3.679, "b": 12.037, "c": 18.433}, "sites": [["Sc", "4a", 0, 0, 0], ["Sc", "4c", 0, 0.1661, 0.25], ["Sc", "8f", 0, 0.2726, 0.5921], ["Sc", "8f", 0, 0.4494, 0.1648], ["As", "4c", 0, 0.8287, 0.25], ["S", "8f", 0, 0.0862, 0.1258], ["S", "8f", 0, 0.3595, 0.0398]], "relaxed_in": "r²SCAN", "starting_structure": "a calculated one from the Alexandria database", "slab": {"atoms": 44, "thickness_A": 18.4, "surface_cell": {"a": 6.29, "b": 7.36, "gamma": 107.0}}}, "values": {"surface_energy_J_per_m2": 1.09, "work_function_eV": 2.23, "tensile_surface_stress_averaged_over_directions_N_per_m": -0.1, "outer_atoms_move_out_from_slab_middle_A": {"Sc": -0.33}}, "ground_state": {"method": "r²SCAN", "program": "dft", "energy_above_hull_meV_per_atom": 13, "magnetic_order": "none"}, "notes_on_the_results": {"notes": ["Another cut of this face gives 1.13 J/m², as the mean of its two sides.", "Another cut of this face gives 1.11 J/m²."]}, "run_times": {"this_property": ["The learned potential PET-OMat, first guess at the structure, which DFT may not use (22 atoms): 10 s on 4 vCPUs (AMD EPYC).", "The learned potential PET-OMat, screening and relaxations of candidate slabs, 4 runs: from 8 s (at most 112 atoms) to 4.1 min (at most 112 atoms, 13 faces) on 16 vCPUs (AMD EPYC), summing to 5.9 min.", "r²SCAN relaxation in a fixed cell, 5 runs (cell with vacuum): from 43 s (22 atoms, 60 k-points, 6 steps) to 6.1 min (132 atoms, 6 k-points, 7 steps) on 16 vCPUs, summing to 12 min.", "r²SCAN single point, 9 runs: from 37 s (22 atoms, 540 k-points) to 3.2 min (44 atoms, 75 k-points, cell with vacuum) on 16 vCPUs, summing to 18 min.", "r²SCAN single point (22 atoms, 504 k-points): 4.0 min on 4 vCPUs (Intel Xeon Platinum 8488C).", "Together these used 9.8 vCPU-hours.", "These runs were for 5 cuts of its faces together."]}}